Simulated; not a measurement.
{"formula": "MgCoO3", "space_group": "Pnma", "property": "orbital make-up of the electronic states", "method": {"name": "r²SCAN+U (U = 2.3 eV on Co), with Löwdin's projections of the states", "program": "our DFT code", "known_error": "In our tests on eleven compounds of Cr to Ni, VASP's U, which acts on other orbitals than our DFT code's, gave the d states 1 to 9 points more of the valence edge, in one made the lowest empty state another band's, and moved the d states' centre up by up to 0.4 eV and the anion's p down by up to 0.6 in the five where those were compared, while another choice of orbitals often changes a share by 10 to 60% of itself."}, "notes": ["Our DFT code projects the states on free atoms' orbitals, made orthogonal by Löwdin's method, and our own script averages over energy, so counts and shares are approximate.", "A shell's centre is the mean energy of the middle 80% of its filled states, over all its element's atoms, and its marks are the means around their 10% and 90% points. Its count includes its share of the bonds, so a formally empty shell has one too.", "What a shell has below the lowest energy that is counted, as in the 2s bands of N, O and F, is left out, so its count can be short.", "Energies are from the valence-band top, and states are counted down to −12 eV. A shell may have gaps between its marks, so its centre is a mean and needn't be a level. Weight in a distant band can pull a mark far out, and the centre too.", "The U lowers the filled states of the shell that it acts on and raises the empty ones, so these figures depend on its size.", "The shares of the highest filled and the lowest empty state are means over any states that are degenerate with them. Those within 0.3 eV can differ, since a flatter band nearby can outweigh that state.", "The rest of the states lies in shells that aren't named, such as most elements' outer s, or in no orbital, as between the atoms. Most metals' empty p shells aren't projected on, so their neighbours' counts and shares take in part of that weight.", "The remaining notes are on the crystal's structure and ground state.", "In our tests on oxides, the gap in r²SCAN with a U missed measured ones by 0.5 eV on average, and was about as often too wide as too narrow.", "r²SCAN+U can choose the wrong magnetic order, or give one to a crystal that really has none."], "caution": "The crystal's structure or ground state is in some doubt; see the notes after the results.", "values": {"filled_shells": {"Co 3d": {"electrons_per_atom": 6.9, "centre_eV": -3.67, "lower_mark_eV": -6.0, "upper_mark_eV": -1.0}, "O 2p": {"electrons_per_atom": 5.1, "centre_eV": -2.94, "lower_mark_eV": -5.8, "upper_mark_eV": -0.6}}, "shares_within_0.3_eV_of_the_valence_band_top_percent": {"O 2p": 77, "Co 3d": 22, "the rest": 1}, "shares_within_0.3_eV_of_the_conduction_band_bottom_percent": {"Co 3d": 54, "O 2p": 39, "the rest": 7}, "shares_of_the_highest_filled_state_percent": {"O 2p": 80, "Co 3d": 19, "the rest": 1}, "shares_of_the_lowest_empty_state_percent": {"Co 3d": 58, "O 2p": 35, "the rest": 7}, "other_spins_edge_below_the_valence_band_top_eV": 0.28, "other_spins_edge_above_the_conduction_band_bottom_eV": 0.5, "top_and_bottom_have_opposite_spins": true}, "structure": {"cell": {"a": 5.125, "b": 7.069, "c": 4.855}, "sites": [["Mg", "4c", 0.0719, 0.25, 0.4782], ["Co", "4a", 0, 0, 0], ["O", "4c", 0.448, 0.25, 0.6272], ["O", "8d", 0.1894, 0.5655, 0.6907]], "relaxed_in": "r²SCAN+U (U = 2.3 eV on Co)", "starting_structure": "a calculated one from the Alexandria database"}, "ground_state": {"method": "r²SCAN+U", "program": "our DFT code", "energy_above_hull_meV_per_atom": 170, "magnetic_order": "ferromagnetic"}, "notes_on_the_results": {"notes": ["The remaining notes are on the crystal's structure and ground state.", "Another structure of this formula, one from the Materials Project in space group P-1, lies 72 meV per atom below the crystal.", "The electrons with a U may settle in several states, and this is the lowest that a search found in this cell."]}, "run_times": {"this_property": ["Our DFT code, r²SCAN+U single point with density of states (20 atoms, 144 k-points, 1,056-point k-mesh for the density of states, spin-polarised): 95 s on 16 vCPUs (Intel Xeon)."]}}